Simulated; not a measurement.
{"formula": "AuZn2", "space_group": "Cmcm", "property": "optical response and colour of a metal", "method": {"name": "r²SCAN", "program": "dft", "known_error": "In our tests on 21 metals, its reflectance near 633 nm missed the measured one by 4 percentage points in the median, but by 19 to 28 in copper, TiN and AuAl₂, and in an earlier test by 38 in VN."}, "notes": ["The spectrum is that of independent particles, without local fields or spin–orbit coupling. The free electrons' damping isn't calculated, but taken as 0.1 eV. The transitions between bands are smeared by 0.1 eV, and their lifetimes, which would smooth peaks and dips, are left out.", "A reflectance is a flat surface's at normal incidence, and the colour is that of its mirror reflection in daylight. They and ε are means over polarisations. The film is free-standing and has that mean ε, and the sunlight is AM1.5G. The sphere is far smaller than the wavelength, and a value for a range is a mean over photon energy. The dip is the lowest clear local minimum from 390 to 750 nm, and its place is only rough.", "r²SCAN puts the filled d bands of Au too high, so any transitions from them begin too low, in a true metal by some tenths of an eV.", "The lowest plasmon is taken as the first energy at which ε₁ rises through zero with an ε₂ under 2, or under 5 if that zero is sharp. The strongest peak of energy loss can lie far higher. Over 8 eV ε₁ often grazes zero, so the plasmon can be many eV wide, and another zero could have counted. Its energy hasn't been tested against measurement."], "caution": "The crystal's structure or ground state is in some doubt; see the notes after the results.", "structure": {"cell": {"a": 3.017, "b": 14.099, "c": 4.301}, "sites": [["Au", "4c", 0, 0.1117, 0.25], ["Zn", "4c", 0, 0.4435, 0.25], ["Zn", "4c", 0, 0.772, 0.25]], "relaxed_in": "r²SCAN", "starting_structure": "a calculated one from the Open Quantum Materials Database"}, "values": {"unscreened_plasma_energy_of_free_electrons_eV": 8.41, "least_unscreened_plasma_energy_over_polarisations_eV": 7.93, "polarisation_of_plasmon_and_onset": "none, as they are those of the mean ε", "lowest_plasmon_eV": 12.5, "interband_onset_eV": null, "reflectance_percent": {"450 nm": 64, "550 nm": 66, "633 nm": 69, "650 nm": 70}, "permittivity_at_633_nm": {"ε1": -13, "ε2": 19}, "dip_in_reflectance": {"wavelength_nm": 500, "reflectance_percent": 62}, "interband_ε2": {"0.5 eV": 70, "0.75 eV": 50, "1 eV": 16, "1.25 eV": 11, "1.5 eV": 12, "2 eV": 18, "3 eV": 14, "5 eV": 3.9}, "plasmonic_quality_−ε1/ε2_at_633_nm": 0.7, "colour_CIELAB": {"L*": 85, "a*": 3, "b*": 2, "C*": 3}, "sunlight_absorbed_by_an_opaque_piece_percent": 23, "daylight_through_a_10_nm_film_percent": 23, "width_of_hyperbolic_range_eV": 0.0, "absorption_of_a_small_sphere_in_water_um2_per_um3": {"400 to 700 nm": 14, "700 to 1350 nm": 2.9}, "mean_interband_ε2_from_800_to_2500_nm": 29}, "ground_state": {"method": "r²SCAN", "program": "dft", "energy_above_hull_meV_per_atom": 20, "magnetic_order": "none"}, "notes_on_the_results": {"notes": ["The free electrons' plasma energy is 8.41 eV (7.9 along a, 8.5 along b and 8.8 along c). With the transitions between bands, the lowest plasmon lies at 12.50 eV, where the mean ε₁ rises through zero and ε₂, with the free electrons' part, is 1.5.", "Up to 8 eV, the mean ε₂ of the transitions between bands has a local peak of 18 at 1.9 eV. It is already over 1 at 0.3 eV, the lowest energy that is looked at, so no onset is given. A clear window, in which it stays under 1 just above the plasmon, is looked for only where the plasmon lies under 5 eV.", "At 633 nm, depending on the polarisation, it reflects 69% along a, 72% along b and 67% along c, a contrast of 6 points by the unrounded values.", "The absorption of a small sphere of it in water has no strong, clear peak between 0.5 and 5 eV, but rises to 137 μm² per μm³ by 5 eV. The sphere's plasmon needs ε₁ near −3.5 and a small ε₂.", "From 7.70 eV to 8 eV, the highest that is looked at, ε₁ is negative for one polarisation and positive for another. But to count as hyperbolic it has to be larger in size than ε₂ in both, and no such range is 0.05 eV wide. Within that stretch it comes nearest at 7.96 eV, where ε is −0.51 + 2.7i along a, 0.11 + 2.9i along b and −0.18 + 2.8i along c.", "The remaining notes are on the crystal's structure and ground state.", "Another structure of this formula, one built by analogy with a form of Mg₂Au, in space group Pnma, lies 19 meV per atom below the crystal."]}, "run_times": {"this_property": ["r²SCAN single point with independent-particle optics (6 atoms, 630 k-points, 315-point k-mesh for the optics, 73 bands, k·p interpolation between the k-points): 29 s on 4 vCPUs (AMD EPYC)."]}}